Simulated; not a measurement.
{"material": "amorphous Hf₄₉Zr₃₅Si₁₆ oxide", "family": "amorphous high-κ oxides", "design": {"base": "Hf", "second": "Zr", "second_percent": 35, "third": "Si", "third_percent": 16, "fourth": null, "fourth_percent": 0, "nitrogen": 0}, "nominal_atomic_percent": {"Hf": 16.33, "O": 66.67, "Si": 5.33, "Zr": 11.67}, "method": "One cell of this glass, which learned potentials quenched from the melt and DFT then relaxed. One cell's values scatter about the glass's. Springs kept the hot anions from pairing. So fast a quench leaves more disorder than a real glass has, and the composition may really crystallise or unmix. VASP then calculated the cells in r²SCAN+rVV10 at one k-point, without spin. A cell counts as relaxed if no force is over 0.15 eV/Å. A learned potential proposes how the ions follow a strain or a field, and directions in which it slides are pinned. That can leave one cell's modulus a fifth too high. The moduli are Voigt's averages, an upper bound. Neighbours are counted within 1.32 times the cation's usual distance to its three nearest anions, and their means are over the cations. The mean bond length averages each kind of bond's median. The formation energy is from the elements' crystals and molecules, whose runs had their own cutoff and k-meshes, with no correction. The electrons' responses are plain r²SCAN's. The spectrum is of independent electrons on a finer mesh, with the empty bands raised by HSE06's shift. Tauc's line is fitted where α is 30,000 to 200,000 per cm, and no gap is given where it ends well below the cells' lowest transitions. The index is at 633 nm, from ε∞ in a finite field, with that spectrum's dispersion.", "check_against_measurements": {"summary": "Against measurements on dense films and bulk glasses of oxides and oxynitrides, this method's mean error, and its root-mean-square error in a change, were: density 1% low and 5% (45 cases); Young's modulus 18% low and 21% (29 cases); index 1% high and 3% (34 cases); dielectric constant κ 3% low and 37% (76 cases); Tauc gap 13% low and 23% (31 cases, and 1 with no value). Over amorphous materials of all sorts, they were 1% high and 2% for 50 bond lengths, and 1% high and 13% for 53 coordination numbers. No formation energy or thermal conductivity was compared.", "properties": {"density": {"bar": "met", "least_change_taken_as_resolved": "12%"}, "Young's modulus": {"bar": "missed, with an error in a change of 21% (23% among films), against a bar of 11% and 64% for predicting no change", "least_change_taken_as_resolved": "26%"}, "refractive index": {"bar": "missed, with an error in a change of 4.1% among films, against a bar of 3.5% and 19% for predicting no change", "least_change_taken_as_resolved": "7%"}, "dielectric constant κ": {"bar": "missed, with an error in a change of 37% (45% among films), against a bar of 15% and 90% for predicting no change", "least_change_taken_as_resolved": "57%"}, "Tauc gap": {"bar": "missed, with an error in a change of 23%, against a bar of 9% and 39% for predicting no change", "least_change_taken_as_resolved": "26%"}, "mean bond length": {"bar": "missed, with an error in a change of 2.7% among films, against a bar of 2% and 22% for predicting no change", "least_change_taken_as_resolved": "4%"}, "mean coordination number": {"bar": "missed, with an error in a change of 13% (15% among films), against a bar of 10% and 69% for predicting no change", "least_change_taken_as_resolved": "17%"}}}, "known_limit": "In the comparison with measurements, five of nine films with much La or Zr had a calculated κ of 1.6 to 1.8 times the measured one, though two of LaLuO₃ had a third too little. So a rise in κ that comes from adding either may not be real.", "atoms_in_the_cell": {"Hf": 16, "O": 66, "Si": 6, "Zr": 11}, "density_g_per_cm3": 6.803, "youngs_modulus_gpa": 142.724, "mean_coordination": 6.0, "mean_bond_length_angstrom": 2.05, "formation_energy_ev_per_atom": -3.553, "bulk_modulus_gpa": 117.277, "shear_modulus_gpa": 55.014, "failures": [], "structure_from_the_learned_potential": {"cubic_cell_side_angstrom": 10.784, "positions_angstrom": {"Hf": [[0.385, 10.016, 1.855], [1.741, 1.487, 9.564], [7.736, 4.9, 3.644], [5.338, 4.906, 5.844], [5.534, 8.065, 0.835], [2.02, 5.702, 4.549], [0.894, 6.609, 9.638], [10.211, 7.257, 3.337], [8.969, 1.274, 3.881], [0.269, 9.175, 5.726], [4.553, 8.531, 3.79], [10.251, 9.731, 8.8], [3.755, 0.09, 6.569], [4.891, 4.349, 1.998], [2.602, 6.783, 1.669], [6.778, 0.24, 9.708]], "O": [[0.74, 4.518, 5.91], [6.847, 9.653, 0.625], [4.628, 6.911, 5.768], [0.792, 2.575, 7.984], [5.269, 9.354, 5.595], [4.017, 8.821, 7.639], [1.02, 8.114, 2.252], [4.691, 10.029, 10.392], [5.685, 4.412, 3.933], [5.726, 0.514, 7.481], [10.403, 0.967, 9.424], [9.401, 5.63, 4.951], [2.945, 4.782, 2.638], [2.294, 9.987, 5.462], [0.884, 7.33, 5.108], [1.423, 5.495, 0.512], [7.299, 7.084, 0.529], [7.792, 1.246, 0.194], [9.955, 1.004, 2.036], [9.803, 3.905, 1.378], [9.572, 8.659, 7.223], [2.761, 1.773, 6.017], [8.52, 3.162, 3.826], [8.021, 1.023, 5.813], [8.823, 6.156, 2.445], [5.856, 2.38, 9.458], [10.729, 10.387, 4.134], [8.691, 3.662, 9.93], [9.247, 8.274, 4.831], [3.121, 7.117, 3.687], [2.743, 0.148, 8.319], [0.964, 2.521, 0.308], [5.443, 5.145, 7.931], [3.33, 4.581, 5.711], [3.746, 8.784, 1.765], [7.398, 5.653, 9.23], [5.152, 7.323, 9.681], [9.8, 6.083, 7.38], [3.289, 2.889, 8.747], [6.941, 4.557, 1.691], [7.077, 5.861, 5.492], [4.579, 6.302, 1.424], [5.41, 1.292, 5.114], [10.467, 1.862, 5.29], [9.074, 3.697, 6.95], [7.972, 1.633, 8.261], [4.707, 10.539, 3.214], [1.979, 10.472, 0.067], [6.33, 3.082, 6.609], [7.161, 0.808, 3.204], [1.734, 5.379, 8.364], [4.493, 4.098, 0.065], [9.401, 8.902, 2.282], [0.078, 10.744, 7.09], [10.41, 9.494, 0.038], [2.494, 7.564, 10.522], [2.04, 0.241, 2.642], [6.075, 7.949, 2.878], [8.252, 9.68, 9.305], [3.578, 1.662, 0.005], [0.66, 5.607, 3.097], [1.436, 2.764, 3.387], [9.791, 6.8, 10.463], [1.088, 8.477, 8.66], [6.485, 7.602, 7.495], [4.848, 2.089, 2.426]], "Si": [[4.381, 2.81, 9.96], [9.994, 4.883, 6.298], [5.622, 1.092, 3.481], [6.066, 6.44, 8.732], [6.535, 1.436, 6.37], [5.115, 8.143, 6.67]], "Zr": [[9.554, 2.115, 0.285], [2.2, 3.822, 7.282], [1.469, 1.178, 4.524], [3.079, 9.159, 9.451], [9.798, 1.723, 7.233], [7.277, 3.6, 8.464], [3.63, 0.158, 1.419], [8.493, 7.209, 6.318], [8.576, 8.638, 0.487], [8.456, 5.341, 0.437], [1.022, 3.917, 1.835]]}}, "structure_relaxed_by_dft": {"cubic_cell_side_angstrom": 10.746, "positions_angstrom": {"Hf": [[0.411, 10.023, 1.809], [1.736, 1.489, 9.508], [7.734, 4.865, 3.626], [5.337, 4.853, 5.817], [5.523, 7.995, 0.909], [1.985, 5.59, 4.479], [0.9, 6.59, 9.572], [10.185, 7.269, 3.294], [8.935, 1.217, 3.868], [0.307, 9.131, 5.697], [4.485, 8.478, 3.83], [10.196, 9.704, 8.746], [3.794, 0.099, 6.533], [4.885, 4.319, 1.999], [2.549, 6.743, 1.664], [6.662, 0.169, 9.671]], "O": [[0.734, 4.503, 5.89], [6.801, 9.608, 0.657], [4.638, 6.885, 5.727], [0.802, 2.579, 7.939], [5.27, 9.324, 5.596], [3.975, 8.763, 7.613], [1.039, 8.14, 2.227], [4.673, 10.072, 10.339], [5.685, 4.376, 3.913], [5.712, 0.412, 7.553], [10.322, 0.984, 9.33], [9.386, 5.617, 4.911], [2.93, 4.719, 2.593], [2.331, 9.938, 5.43], [0.876, 7.278, 5.048], [1.437, 5.432, 0.443], [7.277, 7.053, 0.56], [7.744, 1.233, 0.114], [9.905, 0.999, 2.016], [9.752, 3.884, 1.354], [9.546, 8.628, 7.181], [2.787, 1.779, 5.984], [8.496, 3.119, 3.822], [8.053, 0.928, 5.779], [8.804, 6.137, 2.425], [5.824, 2.359, 9.429], [10.728, 10.362, 4.116], [8.663, 3.632, 9.839], [9.217, 8.27, 4.795], [3.09, 7.04, 3.675], [2.745, 0.16, 8.292], [0.932, 2.463, 0.309], [5.41, 5.128, 7.921], [3.336, 4.556, 5.665], [3.742, 8.769, 1.785], [7.357, 5.654, 9.224], [5.102, 7.318, 9.684], [9.763, 6.073, 7.36], [3.274, 2.886, 8.726], [6.93, 4.531, 1.673], [7.068, 5.811, 5.485], [4.547, 6.265, 1.448], [5.455, 1.228, 5.228], [10.443, 1.866, 5.265], [9.026, 3.69, 6.914], [7.799, 1.614, 8.044], [4.648, 10.504, 3.29], [1.977, 10.443, 0.089], [6.305, 3.068, 6.606], [7.119, 0.788, 3.204], [1.78, 5.4, 8.288], [4.52, 4.126, 0.044], [9.38, 8.901, 2.255], [0.101, 10.704, 7.044], [10.365, 9.508, 0.013], [2.446, 7.56, 10.502], [2.028, 0.354, 2.61], [6.028, 7.886, 2.938], [8.184, 9.621, 9.256], [3.54, 1.707, 0.051], [0.693, 5.656, 2.953], [1.381, 2.889, 3.475], [9.77, 6.798, 10.418], [1.086, 8.461, 8.605], [6.453, 7.578, 7.496], [4.819, 2.067, 2.496]], "Si": [[4.361, 2.816, 9.94], [9.952, 4.875, 6.272], [5.596, 1.073, 3.58], [6.017, 6.436, 8.731], [6.649, 1.388, 6.544], [5.092, 8.11, 6.656]], "Zr": [[9.49, 2.092, 0.262], [2.22, 3.812, 7.239], [1.489, 1.217, 4.501], [3.066, 9.142, 9.427], [9.77, 1.723, 7.168], [7.196, 3.637, 8.445], [3.654, 0.187, 1.453], [8.461, 7.209, 6.282], [8.542, 8.623, 0.467], [8.439, 5.325, 0.431], [1.012, 3.885, 1.788]]}}, "run_times": ["melt and quench on the learned potential PET-MAD-S 1.6 (with VASP's single points, to correct its pressure), 6 runs (99 to 102 atoms): 3,709 to 6,265 s each on 4 vCPUs (AMD EPYC, Intel Xeon).", "r²SCAN+rVV10 relaxation in VASP, 6 runs (99 to 102 atoms): 245 to 2,079 s each on 16 vCPUs (AMD EPYC, Intel Xeon).", "r²SCAN response to a field in VASP, 4 runs (99 to 102 atoms): 1,450 to 2,918 s each on 16 vCPUs (AMD EPYC, Intel Xeon).", "r²SCAN+rVV10 force constants in VASP, 4 runs (99 to 102 atoms): 505 to 747 s each on 16 vCPUs (AMD EPYC, Intel Xeon).", "r²SCAN+rVV10 elastic constants in VASP, 6 runs (99 to 102 atoms): 978 to 1,506 s each on 16 vCPUs (AMD EPYC, Intel Xeon).", "HSE06 levels in VASP, 4 runs (99 to 102 atoms): 139 to 311 s each on 16 vCPUs (AMD EPYC, Intel Xeon).", "r²SCAN optical spectrum in VASP, 4 runs (99 to 102 atoms): 488 to 887 s each on 16 vCPUs (AMD EPYC, Intel Xeon)."]}